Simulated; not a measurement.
{"formula": "NiGeTaO6", "space_group": "P4_2nm", "property": "effective masses", "method": {"name": "r²SCAN+U without spin–orbit coupling or phonons, as the bare bands' conductivity masses, averaged over each edge's carriers at 300 K", "program": "The DFT code and BoltzTraP2 26.3.1", "known_error": "We have no test on magnets, whose masses depend strongly on the functional and the U."}, "notes": ["A carrier's mass is the harmonic mean over directions.", "The distance to the next band is the least at one k-point, among the states within 0.1 eV of the edge.", "The masses are averaged over magnetic domains.", "A density-of-states mass is that of one band with both spins which would hold as many carriers.", "The moments are held in their order, which a real crystal may have lost at 300 K. Another order, even of nearly the same energy, can halve or double a heavy mass.", "These masses can depend strongly on the U, and with the same U two codes differed by a quarter in one of our tests. Real carriers in such a crystal may hop as small polarons, which are left out.", "Coordinates of k are in the reciprocal axes of the conventional cell.", "The remaining notes are on the crystal's structure and ground state.", "In our tests on oxides, the gap in r²SCAN with a U missed measured ones by 0.5 eV on average, and was about as often too wide as too narrow.", "r²SCAN+U can choose the wrong magnetic order, or give one to a crystal that really has none."], "caution": "Some of these results are doubtful; see the notes after them.", "values": {"electron_mass_mₑ": 2.2, "electron_masses_by_direction_mₑ": {"in the ab plane": 1.5, "along c": 12}, "electron_density_of_states_mass_mₑ": 3.6, "effective_density_of_conduction_states_at_300_K_per_cm3": 1.7e+20, "conduction_bottom_at": "near k = (0.2, 0.19, 0.49)", "distance_to_the_next_conduction_band_of_its_spin_eV": 0.2, "distance_to_the_conduction_bottom_of_the_other_spin_eV": 2.0, "hole_mass_mₑ": 2.0, "hole_masses_by_direction_mₑ": {"in the ab plane": 2.0, "along c": 1.9}, "hole_density_of_states_mass_mₑ": 3.6, "effective_density_of_valence_states_at_300_K_per_cm3": 1.7e+20, "valence_top_at": "Γ", "distance_to_the_next_valence_band_of_its_spin_eV": 0.13, "distance_to_the_valence_top_of_the_other_spin_eV": 0.04}, "structure": {"cell": {"a": 4.573, "c": 8.815}, "sites": [["Ni", "2a", 0, 0, 0], ["Ge", "2a", 0, 0, 0.3324], ["Ta", "2a", 0, 0, 0.6689], ["O", "4c", 0.1914, 0.1914, 0.4928], ["O", "4c", 0.1887, 0.1887, 0.1703], ["O", "4c", 0.2046, 0.2046, 0.8304]], "relaxed_in": "r²SCAN+U (U = 2.4 eV on Ni)", "starting_structure": "a calculated one from the Alexandria database"}, "ground_state": {"method": "r²SCAN+U", "program": "dft", "energy_above_hull_meV_per_atom": 99, "magnetic_order": "ferromagnetic"}, "notes_on_the_results": {"notes": ["HSE06 puts the conduction bottom near k = (0.2, 0.2, 0.3), so the electrons' masses may differ from these.", "HSE06 puts the valence top at X, so the holes' masses may differ from these.", "The gap of these bands, 0.27 eV, is well under HSE06's, 1.69, but HSE06 can overstate the gaps of such compounds, so either may be the nearer.", "The real crystal may be a metal, without these band edges.", "The remaining notes are on the crystal's structure and ground state.", "A distortion to a lower symmetry strains the crystal by up to 1.1% and shifts atoms by up to 0.07 Å, which is averaged out in the structure that is given."]}, "run_times": {"this_property": ["r²SCAN+U single point with band energies, 6 runs (18 atoms, 192 k-points, spin-polarised): from 27 s (bands at 1 k-point) to 82 s (bands at 291 k-points) on 16 vCPUs (AMD EPYC), summing to 5.5 min.", "BoltzTraP2, band interpolation and Boltzmann transport (18 atoms, 8 bands, 604 irreducible k-points): 12 s on 4 vCPUs (AMD EPYC).", "Together these used 88 vCPU-minutes."]}}